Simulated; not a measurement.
{"formula": "Ba3Sr3Bi2N2", "space_group": "P6_3/mmc", "property": "refractive index and optical absorption", "method": {"name": "r²SCAN with spin–orbit coupling, by independent particles, with the shift that would give HSE06's gap without the coupling, and without excitons, local fields or phonons", "program": "dft", "known_error": "In our tests it missed 15 measured gaps of compounds of Tl, Pb or Bi by 0.4 eV on average, mostly too low, and eight refractive indices were 4% too high."}, "notes": ["Each transition is smeared by 0.1 eV, which limits how well an onset is placed.", "The remaining notes are on the crystal's structure and ground state.", "The ground state's two gaps alone don't show whether spin–orbit coupling has inverted the bands.", "Without spin–orbit coupling, the gap in r²SCAN+rVV10 of a compound of Pb, Bi or Po can be far wider than the real one, as it is in PbTe and Bi₂Te₃.", "With spin–orbit coupling a gap in r²SCAN+rVV10 is usually too narrow, unless the bands are inverted, so it needn't be nearer the real one than the gap without."], "structure": {"cell": {"a": 7.496, "c": 12.632}, "sites": [["Ba", "6h", 0.8261, 0.6522, 0.25], ["Sr", "6g", 0.5, 0, 0], ["Bi", "2a", 0, 0, 0], ["Bi", "2c", "1/3", "2/3", 0.25], ["N", "4f", "1/3", "2/3", 0.6143]], "relaxed_in": "r²SCAN+rVV10", "starting_structure": "a calculated one from the Materials Project"}, "values": {"refractive_index_at_long_wavelengths": 3.04, "electronic_permittivity": 9.26, "refractive_index_at_589_nm": 3.4, "refractive_index_at_589_nm_by_polarisation": {"across c": 3.4, "along c": 3.39}, "birefringence_at_long_wavelengths": 0.033, "birefringence_at_589_nm": 0.009, "abbe_number": null, "onset_of_direct_absorption_at_1_per_μm_eV": 1.14, "onset_above_band_gap_eV": 0.09, "onset_of_direct_absorption_at_10_per_μm_eV": 1.68, "direct_absorption_at_589_nm_per_μm": 18, "efficiency_of_an_ideal_solar_cell_0.5_μm_thick_by_direct_absorption_percent": 29.9}, "ground_state": {"method": "r²SCAN+rVV10", "program": "dft", "energy_above_hull_meV_per_atom": 11, "magnetic_order": "none"}, "notes_on_the_results": {"notes": ["Every transition is moved up by 0.31 eV, which without the coupling would make the least direct gap 1.31 eV, as in HSE06. The coupling narrows r²SCAN's least direct gap by 0.26 eV, to 0.74 eV, which the shift makes 1.05 eV. It narrows r²SCAN's band gap by 0.26 eV, and the same change turns the 1.31 eV in HSE06 into 1.05 eV.", "The polarisations' onsets lie close together: their spread, from where one reaches 1 per μm to where all do, is 0.03 eV.", "Up to 8 eV, the mean ε₂, smoothed, has a peak of 11 at 4.0 eV.", "Light of 589 nm lies above the direct gap, so the index there is the real part of a complex one, which we haven't tested and which can change fast with the wavelength. The mean index doesn't rise from 656 nm to 486, where it is 3.49 and 3.29, so it has no Abbe number.", "Sunlight (AM1.5G) offers 45.7 mA/cm² above the band gap of 1.05 eV, of which a film 500 nm thick on a mirror, with no reflection at its front, absorbs 42.9. With only the radiative loss of a perfect absorber with that gap, a film's efficiency would be 29.9%.", "Without the coupling, by the same functional and shift, absorption would reach 1 per μm at 1.43 eV, which is 0.12 eV above its band gap of 1.31 eV; at 589 nm the absorption would be 14 per μm and the index 3.57; a film's efficiency would be 30.2%.", "HSE06's own gap with the coupling is 0.95 eV, where this spectrum takes 1.05."]}, "run_times": {"this_property": ["r²SCAN single point, 2 runs (20 atoms): 11 s (18 k-points) and 11 s (75 k-points) on 4 vCPUs.", "r²SCAN single point with band energies, 2 runs (20 atoms, 18 k-points): 16 s (bands at 21 k-points) and 16 s (bands at 3 k-points) on 4 vCPUs.", "HSE06 single point with band energies (20 atoms, 48 k-points, bands at 3 k-points): 25 s on 32 vCPUs (AMD EPYC).", "r²SCAN+SOC single point with band energies (20 atoms, 18 k-points, with a search for the band edges over many further k-points): 4 s on one H100 GPU.", "r²SCAN+SOC single point with independent-particle optics (20 atoms, 75 k-points, 2,025-point k-mesh for the optics, 334 empty bands): 1.7 h on 32 vCPUs (AMD EPYC).", "r²SCAN single point with independent-particle optics (20 atoms, 75 k-points, 2,025-point k-mesh for the optics, 167 empty bands): 6.2 min on 16 vCPUs (AMD EPYC).", "r²SCAN single point with independent-particle optics (20 atoms, 48 k-points, 167 empty bands): 14 min on 4 vCPUs (AMD EPYC).", "Together these used 57 vCPU-hours and 4 s of an H100."]}}